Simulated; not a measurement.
{"formula": "Mg6Ni16Ge7", "space_group": "Fm-3m", "property": "relaxed structure and formation energy", "method": {"name": "r²SCAN", "program": "dft", "known_error": "On alloys and other crystals with few anions or none in our tests, it missed measured formation enthalpies by 0.05 eV per atom and volumes by 1.5% on average. Its competing phases and elements may have used one too. Put on one zero, their energies agreed within 0.13 meV per atom in nine of ten, but about one magnetic run in fifty ended in another state."}, "notes": ["A learned potential took the relaxation's first steps, and DFT finished it. No distortion of lower symmetry was looked for, except any that an order of spins or orbitals brings, so the crystal may be unstable against one.", "The hull is built from a list of measured and predicted phases of these elements, in the same method. Most of those were relaxed by a learned potential and then loosely by DFT, which in a few left the potential's cell as it was.", "In our tests the cohesive energies of 22 transition metals missed by 0.4 eV per atom on average, and a compound carries its elements' errors in proportion.", "The states at the Fermi level are averaged over about 0.1 eV.", "A label such as Ni1 counts that element's sites, in the structure's order.", "The formation energy is relative to hcp Mg, ferromagnetic fcc Ni and diamond Ge.", "Our list of phases has no other structure of this formula, so none was compared."], "values": {"formation_energy_eV_per_atom": -0.357, "energy_above_hull_meV_per_atom": 0, "cohesive_energy_eV_per_atom": 4.21, "band_gap_eV": 0.0, "states_at_fermi_level_per_eV_per_atom": 0.65, "unenhanced_sommerfeld_coefficient_mJ_per_K2_per_mol_of_atoms": 1.53, "density_g_per_cm3": 7.08, "volume_Å3_per_atom": 12.89, "magnetic_order": "none", "dimensions_of_bonding": 3, "is_polar": false, "nearest_neighbours_Å": {"Ni–Ge": 2.33, "Mg–Ni": 2.77}, "neighbours": {"Mg": "8 Ni (4 at 2.77 and 4 at 2.78 Å), 4 Ge at 2.91 Å and 4 Mg at 3.31 Å [1 more Ge at 3.38 Å]", "Ni1": "4 Ge (1 at 2.35 and 3 at 2.52 Å), 6 Ni (3 at 2.56 and 3 at 2.71 Å) and 3 Mg at 2.78 Å", "Ni2": "3 Ge at 2.33 Å, 6 Ni (3 at 2.56 and 3 at 2.61 Å) and 3 Mg at 2.77 Å", "Ge1": "8 Ni at 2.35 Å [cube]", "Ge2": "8 Ni (4 at 2.33 and 4 at 2.52 Å) and 4 Mg at 2.91 Å [icosahedron]"}, "lowest_mixture_of_other_formulas": [{"formula": "Mg2Ni3Ge", "space_group": "R-3m", "share_of_atoms": 0.621, "formation_energy_eV_per_atom": -0.355, "structure_is_by_analogy": true}, {"formula": "Ni5Ge3", "space_group": "C2/c", "share_of_atoms": 0.345, "formation_energy_eV_per_atom": -0.27, "structure_is_from": "the Materials Project"}, {"formula": "Ni3Ge", "space_group": "Pm-3m", "share_of_atoms": 0.035, "formation_energy_eV_per_atom": -0.244, "structure_is_from": "the Materials Project"}], "energy_above_that_mixture_meV_per_atom": -36}, "structure": {"cell": {"a": 11.436}, "sites": [["Mg", "24e", 0.2952, 0, 0], ["Ni", "32f", 0.1186, 0.1186, 0.1186], ["Ni", "32f", 0.3306, 0.3306, 0.3306], ["Ge", "4a", 0, 0, 0], ["Ge", "24d", 0, 0.25, 0.25]], "relaxed_in": "r²SCAN", "before_relaxation": {"source": "a calculated one from the Materials Project", "space_group": "Fm-3m", "cell": {"a": 11.433}, "sites": [["Mg", "24e", 0.294, 0, 0], ["Ni", "32f", 0.1187, 0.1187, 0.1187], ["Ni", "32f", 0.3306, 0.3306, 0.3306], ["Ge", "4a", 0, 0, 0], ["Ge", "24d", 0, 0.25, 0.25]]}}, "notes_on_the_results": {"notes": ["The relaxed crystal is itself among the listed phases, one from the Materials Project, and the Materials Project or the COD lists a sample in its space group.", "No lower state came from starting with parallel or opposed spins. The first, coarse run had moments, which died in the relaxation."]}, "run_times": {"relaxation_and_ground_state": ["The learned potential PET-OMat, first guess at the structure, which DFT may not use (29 atoms): 9 s on 4 vCPUs (AMD EPYC).", "r²SCAN single point, 10 runs: from 14 s (29 atoms, 5×5×5 k-mesh, light settings) to 6.7 min (58 atoms, 54 k-points, spin-polarised, light settings) on 4 vCPUs, summing to 14 min.", "r²SCAN single point, 2 runs (spin-polarised, light settings): 20 s (29 atoms, 5×5×5 k-mesh) and 38 s (58 atoms, 54 k-points) on 16 vCPUs.", "r²SCAN relaxation (29 atoms, 5×5×5 k-mesh, spin-polarised, 5 steps): 4 s on one H100 GPU.", "r²SCAN relaxation (29 atoms, 5×5×5 k-mesh, spin-polarised, 5 steps): 84 s on 4 vCPUs (Intel Xeon 6975P-C).", "r²SCAN single point with band energies (29 atoms, 5×5×5 k-mesh, bands at 29 k-points): 36 s on 4 vCPUs (Intel Xeon 6975P-C).", "Together these used 79 vCPU-minutes and 4 s of an H100."]}}